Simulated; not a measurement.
{"series": "Exchange of hydroxide, oxide or water for H₂O₂, to give Cr(VI) with 1 × peroxide, at a net charge of q", "what_changes": "the net charge q, by protons", "about": "These values are gathered from the members' own records, and the series may have further members that aren't given here. A pair of members is compared in the methods that have both. The methods disagree on it if two put it in opposite orders, each by more than any stated margin, and it's otherwise too close to tell if one is within that margin. Signs are counted likewise. A percentage is null where the mean size is within the margin. Agreement between methods doesn't show that they're right.", "quantities": [{"quantity": "log₁₀ K of exchange, with 12 outer waters", "methods_and_checks": ["Single points in def2-TZVPD and SMD water, with any CCSD(T) in a local approximation (DLPNO) and near its basis limit, on B3LYP-D4's structures and vibrations of the lowest forms that a learned potential proposed, at 25 °C. Any CCSD(T) has ωB97M-V's outer waters. All methods share their arrangements, which scatter by about 6 kJ/mol a solute, so small differences between members may be chance. We found too few measured constants of this sort to check it. As a rough guide, this is the check of our binding constants. Against 553 binding constants that were measured, or follow from measured constants, ωB97M-V's values with 12 outer waters were 2.5 powers of ten off on average (50% of their mean size), with a mean error of +1.8.", "The local approximation can err more for a metal's oxo ions than for other species. On seven such reactions it was within 0.04 eV of canonical CCSD(T) for four, and off by 1.0, 2.2 and 2.3 powers of ten for the rest, the last being for HMnO₄'s pKa with no outer waters, which it puts at −2.0 against the canonical −4.3 (about 50% off)."], "members": [{"member": "q = 0", "note": "[CrO₂(OH)₂] + H₂O₂ ⇌ [CrO₂(O₂)(H₂O)] + H₂O. Its record lists a doubt.", "ωB97M-V": 6.4, "PBE0-D3(BJ)": 7.0, "r²SCAN-D4": 7.1, "CCSD(T)": 10.6}, {"member": "q = −1", "note": "[CrO₃(OH)]⁻ + H₂O₂ ⇌ [CrO₂(O₂)(OH)]⁻ + H₂O. Its record lists a doubt.", "ωB97M-V": 2.3, "PBE0-D3(BJ)": 1.4, "r²SCAN-D4": 2.4, "CCSD(T)": 3.3}], "agreement": {"margin": 0.5, "all methods": {"on_each_member's_sign": {"agree": 2, "disagree": 0}, "on_each_pair's_order": {"agree": 1, "disagree": 0}}, "PBE0-D3(BJ) against ωB97M-V": {"on_each_member's_sign": {"agree": 2, "disagree": 0}, "on_each_pair's_order": {"agree": 1, "disagree": 0}, "mean_difference": -0.15, "mean_absolute_difference_as_percent_of_the_mean_size": 17.2, "mean_absolute_difference_in_changes_between_members_as_percent_of_their_mean_size": 36.6}, "r²SCAN-D4 against ωB97M-V": {"on_each_member's_sign": {"agree": 2, "disagree": 0}, "on_each_pair's_order": {"agree": 1, "disagree": 0}, "mean_difference": 0.4, "mean_absolute_difference_as_percent_of_the_mean_size": 9.2, "mean_absolute_difference_in_changes_between_members_as_percent_of_their_mean_size": 14.6}, "CCSD(T) against ωB97M-V": {"on_each_member's_sign": {"agree": 2, "disagree": 0}, "on_each_pair's_order": {"agree": 1, "disagree": 0}, "mean_difference": 2.6, "mean_absolute_difference_as_percent_of_the_mean_size": 59.8, "mean_absolute_difference_in_changes_between_members_as_percent_of_their_mean_size": 78.0}}}, {"quantity": "log₁₀ K of exchange, with no outer waters", "methods_and_checks": ["Single points in def2-TZVPD and SMD water, with any CCSD(T) in a local approximation (DLPNO) and near its basis limit, on B3LYP-D4's structures and vibrations of the lowest forms that a learned potential proposed, at 25 °C. Each species' form was chosen by ωB97M-V, allowing for outer waters, and so needn't be its lowest without them, or in another method. We found too few measured constants of this sort to check it. As a rough guide, this is the check of our binding constants. Against 553 binding constants that were measured, or follow from measured constants, ωB97M-V's values with no outer waters were 9.3 powers of ten off on average (185% of their mean size), with a mean error of +9.3.", "The local approximation can err more for a metal's oxo ions than for other species. On seven such reactions it was within 0.04 eV of canonical CCSD(T) for four, and off by 1.0, 2.2 and 2.3 powers of ten for the rest, the last being for HMnO₄'s pKa with no outer waters, which it puts at −2.0 against the canonical −4.3 (about 50% off)."], "members": [{"member": "q = 0", "note": "[CrO₂(OH)₂] + H₂O₂ ⇌ [CrO₂(O₂)(H₂O)] + H₂O. Its record lists a doubt.", "ωB97M-V": 2.4, "PBE0-D3(BJ)": 1.8, "r²SCAN-D4": 3.0, "LC-ωPBE-D3(BJ)": 2.5, "CCSD(T)": 6.7}, {"member": "q = −1", "note": "[CrO₃(OH)]⁻ + H₂O₂ ⇌ [CrO₂(O₂)(OH)]⁻ + H₂O. Its record lists a doubt.", "ωB97M-V": 1.8, "PBE0-D3(BJ)": 1.7, "r²SCAN-D4": 3.5, "LC-ωPBE-D3(BJ)": 2.0, "CCSD(T)": 2.9}], "agreement": {"margin": 0.5, "all methods": {"on_each_member's_sign": {"agree": 2, "disagree": 0}, "on_each_pair's_order": {"agree": 0, "disagree": 0, "too_close_to_tell": 1}}, "PBE0-D3(BJ) against ωB97M-V": {"on_each_member's_sign": {"agree": 2, "disagree": 0}, "on_each_pair's_order": {"agree": 0, "disagree": 0, "too_close_to_tell": 1}, "mean_difference": -0.35, "mean_absolute_difference_as_percent_of_the_mean_size": 16.7, "mean_absolute_difference_in_changes_between_members_as_percent_of_their_mean_size": 83.3}, "r²SCAN-D4 against ωB97M-V": {"on_each_member's_sign": {"agree": 2, "disagree": 0}, "on_each_pair's_order": {"agree": 0, "disagree": 0, "too_close_to_tell": 1}, "mean_difference": 1.15, "mean_absolute_difference_as_percent_of_the_mean_size": 54.8, "mean_absolute_difference_in_changes_between_members_as_percent_of_their_mean_size": 183.3}, "LC-ωPBE-D3(BJ) against ωB97M-V": {"on_each_member's_sign": {"agree": 2, "disagree": 0}, "on_each_pair's_order": {"agree": 0, "disagree": 0, "too_close_to_tell": 1}, "mean_difference": 0.15, "mean_absolute_difference_as_percent_of_the_mean_size": 7.1, "mean_absolute_difference_in_changes_between_members_as_percent_of_their_mean_size": 16.7}, "CCSD(T) against ωB97M-V": {"on_each_member's_sign": {"agree": 2, "disagree": 0}, "on_each_pair's_order": {"agree": 1, "disagree": 0}, "mean_difference": 2.7, "mean_absolute_difference_as_percent_of_the_mean_size": 128.6, "mean_absolute_difference_in_changes_between_members_as_percent_of_their_mean_size": 533.3}}}, {"quantity": "the product's shortest bond from the centre to that ligand, in Å", "methods_and_checks": ["B3LYP-D4 in C-PCM water, with no outer waters. Each species' form was chosen by ωB97M-V, allowing for outer waters, and so needn't be its lowest without them, or in another method."], "members": [{"member": "q = 0", "note": "In [CrO₂(O₂)(H₂O)].", "B3LYP-D4": 1.793}, {"member": "q = −1", "note": "In [CrO₂(O₂)(OH)]⁻.", "B3LYP-D4": 1.824}]}]}